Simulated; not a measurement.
{"formula": "LiGaCl4", "space_group": "P2_1/c", "property": "electric field gradients and quadrupole couplings", "method": {"name": "r²SCAN", "program": "dft", "known_error": "In our tests on 74 crystals, 83 quadrupole couplings of various elements lay typically 10% from the measured ones, and within 25% four times in five, though small ones can be far off."}, "notes": ["The gradients are for atoms at rest. Vzz is the tensor's principal value of largest size. A coupling is the size of eQVzz/h, for the isotope's tabulated quadrupole moment Q (Stone, IAEA, INDC(NDS)-0833, 2021). A site's number counts its element's sites in the structure's order.", "The remaining notes are on the crystal's structure and ground state.", "The gap of a halide in r²SCAN is typically 25 to 35% too narrow, by our tests."], "caution": "Some of these results are doubtful; see the notes after them.", "values": {"sites": {"Li": {"Vzz_1e21_V_per_m2": 0.038, "asymmetry": 0.54, "isotope": "7Li", "quadrupole_coupling_size_MHz": 0.037, "highest_NQR_line_MHz": 0.019}, "Ga": {"Vzz_1e21_V_per_m2": 2.75, "asymmetry": 0.84, "isotope": "69Ga", "quadrupole_coupling_size_MHz": 11.4, "highest_NQR_line_MHz": 6.32}, "Cl1": {"Vzz_1e21_V_per_m2": 15.8, "asymmetry": 0.34, "Vzz_axis": "towards a neighbouring Ga", "isotope": "35Cl", "quadrupole_coupling_size_MHz": 31.1, "highest_NQR_line_MHz": 15.9}, "Cl2": {"Vzz_1e21_V_per_m2": 15.2, "asymmetry": 0.12, "Vzz_axis": "towards a neighbouring Ga", "isotope": "35Cl", "quadrupole_coupling_size_MHz": 30.0, "highest_NQR_line_MHz": 15.0}, "Cl3": {"Vzz_1e21_V_per_m2": 17.4, "asymmetry": 0.25, "Vzz_axis": "towards a neighbouring Ga", "isotope": "35Cl", "quadrupole_coupling_size_MHz": 34.4, "highest_NQR_line_MHz": 17.4}, "Cl4": {"Vzz_1e21_V_per_m2": 18.9, "asymmetry": 0.19, "Vzz_axis": "towards a neighbouring Ga", "isotope": "35Cl", "quadrupole_coupling_size_MHz": 37.3, "highest_NQR_line_MHz": 18.7}}}, "structure": {"cell": {"a": 7.026, "b": 6.546, "c": 12.919, "beta": 92.95}, "sites": [["Li", "4e", 0.1488, 0.019, 0.3683], ["Ga", "4e", 0.2987, 0.1734, 0.6021], ["Cl", "4e", 0.0699, 0.1894, 0.1903], ["Cl", "4e", 0.1871, 0.6358, 0.0674], ["Cl", "4e", 0.3096, 0.1819, 0.9509], ["Cl", "4e", 0.432, 0.6767, 0.8086]], "relaxed_in": "r²SCAN", "starting_structure": "a calculated one from the Materials Project"}, "ground_state": {"method": "r²SCAN", "program": "dft", "energy_above_hull_meV_per_atom": 0, "magnetic_order": "none"}, "notes_on_the_results": {"notes": ["By Löwdin's projections, Cl1's p orbital along the axis of Vzz holds 1.64 electrons, and the two across it 1.92 each on average; Cl3's p orbital along the axis of Vzz holds 1.62 electrons, and the two across it 1.91 each on average; Cl4's p orbital along the axis of Vzz holds 1.61 electrons, and the two across it 1.92 each on average. These counts move charge from anions to cations, so they compare only between sites with like neighbours, and to about 0.03 electron. In our tests such counts followed large changes of a gradient, but not always those of about 10%.", "Where the asymmetry is near 1, Vzz's sign and axis say little."]}, "run_times": {"this_property": ["r²SCAN single point with electric field gradients (24 atoms, 64 k-points): 9 s on 16 vCPUs (AMD EPYC).", "r²SCAN single point (24 atoms, 64 k-points): 14 s on 16 vCPUs (AMD EPYC).", "Together these used 6.1 vCPU-minutes."]}}